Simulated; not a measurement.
{"formula": "NiPdPuO6", "space_group": "P-31c", "property": "magnetic ground state among collinear orders", "method": {"name": "r²SCAN+U (U = 2.4 eV on Ni)", "program": "dft", "known_error": "On oxides and halides with a U in our tests, it told rightly whether a magnet has a net moment or is an antiferromagnet in 158 of 184, missed measured ordered moments by 0.3 μB on average, and gave an order to 10 of 11 that really have none."}, "notes": ["The moments are spins alone, and a site's is that within a sphere whose radius is about 0.4 of its atom's shortest bond.", "The values with spin–orbit coupling rest on a further run, with no atom moved and the spins started along c. All the others leave it out. A small change in an actinide's spin doesn't show that the coupling matters little.", "A partly filled 5f shell has several states in r²SCAN, and a calculation can end in one that is up to 0.1 eV per atom above the lowest, with another gap and another ranking of the magnetic orders.", "The moments on plutonium are the spins alone, without the orbital moment, which opposes the spin and is usually as large or larger. The real moments on plutonium, and their order, may be quite different, or they may vanish.", "r²SCAN puts the filled 5f levels of plutonium too high and the empty ones too low, so the real gap may be much wider than r²SCAN's, as it was by 1.5 to 2 eV in our tests of three dioxides.", "The ground state's two gaps alone don't show whether spin–orbit coupling has inverted the bands.", "With spin–orbit coupling a gap in r²SCAN+U is usually too narrow, unless the bands are inverted, so it needn't be nearer the real one than the gap without."], "caution": "Some of these results are doubtful; see the notes after them.", "values": {"magnetic_order": "ferromagnetic", "kind_of_order_is_decided_in_this_method": true, "net_moment_μB_per_formula_unit": 4.0, "magnetisation_T": 0.45, "site_moments_μB": {"Ni": 1.68, "Pd": 0.05, "Pu": 2.15, "O": -0.05}, "with_spin_orbit": {"sizes_of_spin_moments_μB": {"Ni": 1.68, "Pu": 1.98}, "net_spin_moment_μB_per_formula_unit": 3.9}, "without_it_on_the_same_k_points": {"sizes_of_spin_moments_μB": {"Ni": 1.68, "Pu": 2.15}, "net_spin_moment_μB_per_formula_unit": 4.0}, "list_of_orders": [{"order": "parallel spins", "energy_meV_per_magnetic_atom": 0}, {"order": "spins opposed in half of the Ni–Pu pairs at 3.73 Å, none of the Ni–Ni pairs at 5.16 Å and all of the Pu–Pu pairs at 5.38 Å", "energy_meV_per_magnetic_atom": 5.2}, {"order": "spins opposed in half of the Ni–Pu pairs at 3.73 Å, 2/3 of the Ni–Ni pairs at 5.16 Å and 2/3 of the Pu–Pu pairs at 5.38 Å", "energy_meV_per_magnetic_atom": 8.4}, {"order": "Ni opposed to Pu (spins opposed in all of the Ni–Pu pairs at 3.73 Å, none of the Ni–Ni pairs at 5.16 Å and none of the Pu–Pu pairs at 5.38 Å)", "energy_meV_per_magnetic_atom": 22}]}, "structure": {"cell": {"a": 5.176, "c": 8.914}, "sites": [["Ni", "2b", 0, 0, 0], ["Pd", "2c", "1/3", "2/3", 0.25], ["Pu", "2d", "2/3", "1/3", 0.25], ["O", "12i", -0.0085, 0.3324, 0.6271]], "relaxed_in": "r²SCAN+U (U = 2.4 eV on Ni)", "starting_structure": "a calculated one from the Alexandria database"}, "ground_state": {"method": "r²SCAN+U", "program": "dft", "energy_above_hull_meV_per_atom": 97}, "notes_on_the_results": {"notes": ["By their coarse meshes of k-points, the list's energies can be several meV off.", "This is the lowest state found from 16 collinear starts. The list's distances and energies, per Ni or Pu atom, are from rougher runs with fewer k-points, on the structure relaxed from parallel spins. With the two compared states relaxed and with the full k-points, the best other state (spins opposed in 1/3 of the Ni–Pu pairs at 3.73 Å, 2/3 of Ni–Ni at 5.16 Å and 2/3 of Pu–Pu at 5.38 Å) lies 3.6 meV per Ni or Pu atom higher. The list leaves out further states, from +14.3 up.", "A run with spin–orbit coupling can settle in several states, so it was started both afresh and from the saved density of a run without the coupling. The start from the density gives the values with the coupling, since it ended 51 meV per Pu atom below the fresh start, which had no gap, or one under 0.05 eV. A further start, from very small moments on Pu, ended no lower. These starts can't rule out a still lower state. Each run that read the density was on the DFT code, and its time includes a repeat of the run that saved it."]}}